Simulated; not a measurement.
{"film": "amorphous HfO₂", "guest": "Cs", "method": "Plane-wave PAW DFT in our DFT code, at Γ, in fixed periodic cells with one added atom of the guest. Many starts were proposed by a learned potential, and r²SCAN found every structure here, with a cutoff of 330 eV, coarse grids and a held total spin. Energies are single points at those structures, with a free spin and the program's search for lower electronic states, in r²SCAN, r²SCAN+rVV10 and PBEsol at 570 eV, and in HSE06 and DD-PBE0 at 510 eV. (The cutoffs are smooth, and the program's warnings quote their upper ends, 10% higher.) Another method may prefer another site, spin or path than r²SCAN's. DD-PBE0 is PBE0 with 1/ε∞ of exact exchange, here 0.23. A full shell with a wide gap was tested for a magnetic state only in r²SCAN. There is no spin–orbit coupling, and no thermal or zero-point term. A cell's highest filled and lowest empty Kohn–Sham levels are given where they lie at the guest, shifted for its images, which can put them outside the gap.", "cells": "The film is modelled by 6 periodic cells, with no surface, which were chosen from 12 for a low energy and a wide gap. First the learned potential PET-MAD-S 1.6 quenched them from the melt at a median rate of about 70 K/ps, with springs to keep hot anions from pairing. r²SCAN, in an earlier build of our DFT code, then aged each by keeping whichever of over 100 local disturbances lowered it, and r²SCAN+rVV10 relaxed it to zero stress. This record uses 4 of them.", "check_against_measurements": "We found no measured energy of solution or charge level to check these against. Ten ions' bonds in silica, two silicate glasses and As₂Se₃ were a mean of 3.7% from those in X-ray absorption, and mostly too long, which missed our mark of 3%. The measured ions have compensating charges nearby, which these lack, and six are in a glass of another composition.", "known_errors": "Cells scatter by a median 0.14 eV, and in 10 trials another seed's first search moved the stablest energy by a mean of 0.15 eV (each about 6% of a typical one), and at worst by 0.65 eV. In cells four times as large, 9 energies at charge +1 moved by a mean of 0.02 eV (about 1%), 16 at +2 by 0.10 eV (2%), and 10 at higher charges by 0.25 eV (5%), and at worst by 0.53 eV. About a tenth of charged sites have a potential that is centred away from the guest, and can be further off. VASP's r²SCAN, at the same structures, differed from 21 energies of solution by a mean of 0.04 eV (1.5%). A search twice as hard found a site over 0.1 eV lower for 16 of 81 charges, and ended that much higher for 3. Real films have rarer and deeper sites, and other defects, than a few small cells do, and their density may differ.", "film_alone": {"atoms_in_a_cell": {"Hf": 36, "O": 72}, "density_g_per_cm3": 9.71, "r²SCAN_permittivity_at_Γ_as_a_median_of_three_cells": {"static": 19.0, "optical": 4.43}, "gap_at_Γ_eV": {"r²SCAN": 4.46, "r²SCAN+rVV10": 4.43, "PBEsol": 3.91, "HSE06": 5.57, "DD-PBE0": 6.14}}, "definitions": "An energy of solution is that of moving one atom from its own crystal (bcc Cs, relaxed in each semilocal method on a dense mesh), or from the vacuum, to the lowest site found in a cell. Any electrons go to or from the middle of that method's gap. A real contact sets another Fermi level, and each eV higher adds the charge × 1 eV, so a negative energy needn't mean that the metal dissolves. A charge is the whole cell's, and needn't be the guest's oxidation state. Its images are corrected by Kumagai and Oba's scheme. Charges from 0 to +1 were tried. A learned potential relaxed over 100 starts in a cell, in its voids and its bonds, and at each charge r²SCAN relaxed the lowest few and some others. The guest replaces no atom, so a slow reaction with the film could end lower. A charge has values only if r²SCAN leaves no loose electron, hole or spin in the film in at least half of the cells, though the film's own bonds may take up or give a pair of electrons. A level under 0 or over the gap lies in a band. Two of the film's atoms count as bonded up to 0.33 Å over their covalent radii's sum, unless both are Si, Ge, B or P and they share two or more N, O or C neighbours. A bond is listed as broken or made only if their distance also changes by over 0.5 Å, and a metal's contacts with metals, Si or Ge aren't listed.", "stablest_charge_at_mid-gap": {"r²SCAN": "+1", "r²SCAN+rVV10": "+1", "PBEsol": "+1", "HSE06": "+1", "DD-PBE0": "+1"}, "its_mean_energy_of_solution_eV": {"from_its_crystal": {"r²SCAN+rVV10": -0.52, "PBEsol": -0.26}, "from_the_free_atom": {"r²SCAN+rVV10": -1.29, "PBEsol": -1.04, "HSE06": -0.41, "DD-PBE0": -0.42}}, "references'_moments_μB": {"the_free_atom": 1.0}, "methods_agree_on": {"the_sign_from_its_crystal": false, "the_sign_from_the_free_atom": true}, "by_charge": {"+1": {"mean_from_its_crystal_eV": {"r²SCAN+rVV10": -0.52, "PBEsol": -0.26}, "mean_from_the_free_atom_eV": {"r²SCAN+rVV10": -1.29, "PBEsol": -1.04, "HSE06": -0.41, "DD-PBE0": -0.42}, "r²SCAN_lowest_sites": {"cell 1": {"from_its_crystal_eV": 1.24, "charge_correction_in_that_eV": 0.21, "film's_bonds_changed": {"broken": {"Hf–O": 4}, "made": {"Hf–O": 4}}, "neighbours_Å": "O 2.63, O 2.73, O 2.73, O 2.83, O 2.88, O 2.88, O 2.99, O 3.03, Hf 3.03, Hf 3.09, O 3.17, O 3.20, O 3.21, O 3.31", "guest's_Bader_charge_e": 0.78, "cell's_moment_μB": 0, "atoms_within_3.6_Å_of_the_guest_xyz": "O -1.14 -2.09 1.12; O 1.07 -0.83 -2.37; O 1.35 1.91 1.41; O 2.22 -0.96 1.46; O -2.71 0.89 -0.39; O 0.49 2.13 -1.88; O 0.95 -2.81 -0.39; O -0.78 2.92 0.29; Hf -1.58 2.13 -1.47; Hf 0.64 -1.97 2.29; O -1.72 1.18 2.39; O -1.31 -2.21 -1.92; O 3.16 0.19 -0.55; O -1.85 0.09 -2.75; Hf 2.68 -1.69 -1.37; Hf -3.05 -1.15 -1.37; Hf 1.23 3.33 -0.32"}, "cell 2": {"charge_correction_in_that_eV": 0.19, "film's_bonds_changed": {"broken": {"Hf–O": 31}, "made": {"Hf–O": 33}}, "neighbours_Å": "O 2.61, O 2.65, O 2.83, O 2.88, O 2.89, O 2.95, O 3.15, O 3.23, O 3.25, O 3.27, O 3.38", "guest's_Bader_charge_e": 0.8, "cell's_moment_μB": 0, "atoms_within_3.6_Å_of_the_guest_xyz": "O 1.31 -0.29 2.23; O 1.16 -1.69 -1.67; O -2.60 0.83 0.75; O -0.22 2.85 -0.32; O -1.41 -1.43 2.08; O 0.94 1.30 -2.48; O -1.85 1.36 -2.16; O -1.87 -1.14 -2.38; Hf -3.04 0.14 -1.12; O 2.24 2.11 1.02; O -0.72 1.77 2.65; Hf 2.08 2.40 -1.06; Hf -1.68 2.69 1.11; O 3.09 0.46 -1.28; O 1.97 -2.51 1.10; Hf 0.43 -2.31 2.46"}, "cell 3": {"from_its_crystal_eV": -0.51, "charge_correction_in_that_eV": 0.2, "film's_bonds_changed": "none", "neighbours_Å": "O 2.57, O 2.66, O 2.77, O 2.92, O 2.95, O 2.98, O 3.01, O 3.03", "guest's_Bader_charge_e": 0.82, "cell's_moment_μB": 0, "atoms_within_3.6_Å_of_the_guest_xyz": "O 0.57 -2.39 0.73; O 0.40 1.00 -2.43; O -2.05 -1.24 1.39; O -2.26 -0.65 -1.73; O 1.03 0.97 2.59; O 2.35 1.78 -0.47; O -1.57 1.33 2.20; O 0.34 2.97 0.51; Hf 0.75 2.69 -1.55; Hf 2.13 2.22 1.51; Hf -0.29 -2.21 2.65; O 2.39 -2.34 -1.28; O -1.35 2.73 -1.90"}, "cell 4": {"from_its_crystal_eV": -1.2, "charge_correction_in_that_eV": 0.24, "film's_bonds_changed": {"broken": {"Hf–O": 23}, "made": {"Hf–O": 24}}, "neighbours_Å": "O 2.69, O 2.83, O 2.87, O 2.91, O 2.95, O 2.97, O 3.24, O 3.31, O 3.37, O 3.42, O 3.57", "guest's_Bader_charge_e": 0.82, "cell's_moment_μB": 0, "atoms_within_3.6_Å_of_the_guest_xyz": "O 1.30 -0.88 -2.18; O 0.60 2.69 0.63; O -1.07 -2.11 1.62; O -2.88 0.46 -0.07; O 0.84 0.47 2.79; O 1.24 -2.70 0.04; O 0.14 1.92 -2.61; Hf 1.51 2.68 -1.23; O -2.09 -0.01 2.57; Hf -2.90 -1.26 1.10; O -1.53 -0.52 -2.96; O 3.26 -1.02 -0.06; O 3.11 1.38 -1.08"}}}}, "charges_with_no_value": {"0": "In r²SCAN an electron lies in the film, away from the guest, in most or all of the cells."}, "doubts": ["Some of these results are doubtful; see the notes after them."], "notes_on_the_results": {"doubts": ["At charge +1, the cells' sites rank quite differently in PBEsol than in r²SCAN, so the mean there is probably too high, and its levels unsure."]}, "run_times": ["the guest's starting places, by geometry alone, 4 runs: 5 to 6 s each on 4 vCPUs (AMD EPYC 9755).", "relaxations with a learned potential, and not DFT, 16 runs (109 atoms): 7 to 45 s each on one shared H100.", "relaxations at each charge, in r²SCAN at the searches' cutoff, in our DFT code, 4 runs (109 atoms): 38 to 52 s each on one H100.", "single points in r²SCAN, then r²SCAN+rVV10, then PBEsol, with the search for lower states, in our DFT code, 8 runs (108 to 109 atoms): 116 to 323 s each on 8 vCPUs (AMD EPYC, AMD EPYC 9755).", "single points in HSE06, then DD-PBE0, with the search for lower states, in our DFT code, 4 runs (108 atoms): 16 to 25 s each on one H200.", "single points in HSE06, then DD-PBE0, with the search for lower states, in our DFT code, 4 runs (109 atoms): 17 to 28 s each on one H100.", "relaxations of the film with the guest taken out, in r²SCAN at the searches' cutoff, in our DFT code, 4 runs (108 atoms): 99 to 110 s each on 4 vCPUs (AMD EPYC 9755).", "single points in r²SCAN, with the search for lower states, in our DFT code, 3 runs (108 atoms): 107 to 135 s each on 8 vCPUs (AMD EPYC 9755).", "relaxations at each charge, in r²SCAN at the searches' cutoff, in our DFT code, 2 runs: 1 to 2 s each on 4 vCPUs (AMD EPYC 9755).", "the free atom in r²SCAN, in our DFT code (1 atoms): 30 s on 8 vCPUs (AMD EPYC).", "the free atom in r²SCAN+rVV10, in our DFT code (1 atoms): 37 s on 8 vCPUs (AMD EPYC).", "the free atom in PBEsol, in our DFT code (1 atoms): 22 s on 8 vCPUs (AMD EPYC).", "the free atom in HSE06, in our DFT code (1 atoms): 32 s on 8 vCPUs (AMD EPYC).", "the free atom in DD-PBE0, in our DFT code (1 atoms): 49 s on 8 vCPUs (AMD EPYC 9755).", "the guest's own crystal, relaxed in r²SCAN, in our DFT code (1 atoms): 26 s on 8 vCPUs (AMD EPYC).", "the guest's own crystal, relaxed in r²SCAN+rVV10, in our DFT code (1 atoms): 19 s on 8 vCPUs (AMD EPYC).", "the guest's own crystal, relaxed in PBEsol, in our DFT code (1 atoms): 12 s on 8 vCPUs (AMD EPYC)."]}